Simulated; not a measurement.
{"formula": "SiNF", "space_group": "Pmn2_1", "property": "large polarons", "method": {"name": "r²SCAN+rVV10, by Fröhlich's model and Feynman's solution of it, from the band masses, the Born charges and the vibrations at Γ, with the response to a field in r²SCAN", "program": "dft", "known_error": "In our tests on six simple semiconductors and halides, the electrons' coupling lay within 20% of the value that follows from measurements in five (listed by Devreese, arXiv:cond-mat/0004497) and was half of it in CuCl (whose measured phonon we took from memory), and holes, edges of d or f bands and compounds of Pb, Bi or Po weren't tested."}, "notes": ["Masses are in electron masses, at the polar phonons' energy from each band edge, and α is the Fröhlich coupling. The model leaves out short-range forces, which can trap a carrier whatever its α.", "Here k is in the reciprocal vectors of the cell that is given.", "The remaining notes are on the crystal's structure and ground state.", "The gap in r²SCAN+rVV10 is typically 20 to 30% too narrow, by our tests."], "caution": "The crystal's structure or ground state is in some doubt; see the notes after the results.", "structure": {"cell": {"a": 2.892, "b": 4.823, "c": 4.829}, "sites": [["Si", "2a", 0, 0.1114, 0], ["N", "2a", 0, 0.984, 0.3332], ["F", "2a", 0, 0.4399, 0.0243]], "relaxed_in": "r²SCAN+rVV10", "starting_structure": "a calculated one from the Alexandria database"}, "values": {"electron_frohlich_coupling": null, "electron_polaron_binding_meV": null, "electron_polaron_mass_m_e": null, "hole_frohlich_coupling": 2.72, "hole_polaron_binding_meV": 271, "hole_polaron_mass_m_e": 3.5, "mean_longitudinal_polar_phonon_meV": 96}, "ground_state": {"method": "r²SCAN+rVV10", "program": "dft", "energy_above_hull_meV_per_atom": 13, "magnetic_order": "none"}, "notes_on_the_results": {"notes": ["ε∞ is 2.84 and ε₀ is 5.27, and 1/ε∞ − 1/ε₀, as a mean over directions, is 0.159. The longitudinal polar modes that screen most lie between 31 and 143 meV. One mean stands for them only roughly.", "Electrons, at the zone-boundary point k = (0, 0.5, 0): the conductivity mass is 0.62, and α uses ⟨√m⟩² = 1.1. Summed over the polar modes, α is 1.99, and with a mean phonon of 97 meV the length √(ħ/2mω) is 6.0 Å. The polaron is bound by 198 meV, and its mass is 1.2. With the band's anisotropy, the coupling adds to the polaron's mass, to first order, as α = 3.24 would in a round band. By direction and band, the masses run from about 0.24 to 52 or more, so one mass stands for them only roughly. The conductivity mass and the polaron's mass are unsure, since they depend on how the band is interpolated and averaged between the calculated directions. None of these numbers for the electrons counts as a value, since in r²SCAN+rVV10 another valley at Γ, or a flat stretch of the band, lies within 0.05 eV of their edge, and the model leaves that out.", "Holes, at the zone-boundary point k = (0, 0.5, 0): the conductivity mass is 1.5, and α uses ⟨√m⟩² = 1.9. Summed over the polar modes, α is 2.72, and with a mean phonon of 96 meV the length √(ħ/2mω) is 4.5 Å. The polaron is bound by 271 meV, and its mass is 3.5. With the band's anisotropy, the coupling adds to the polaron's mass, to first order, as α = 3.97 would in a round band. By direction and band, the masses run from about 0.53 to 6.9 or more, so one mass stands for them only roughly. So heavy a carrier, with so short a length, may really be a small polaron, which this model doesn't describe. The band is no ellipsoid, and by a rough estimate its warping could change the polaron's mass by a tenth to a fifth.", "Each band within 0.12 eV of an edge is calculated out to 0.4 Å⁻¹ from it, and interpolated smoothly between the calculated directions. The conductivity mass is from the carriers' mean squared speed in those bands, by Boltzmann's weights. Their kT is set to two fifths of the phonons' energy, so that a parabolic band's current would be carried at that energy.", "For the coupling and the range of masses, a band is taken as a parabola in each direction, which understates α and the polaron's mass where it flattens further out. Where it doesn't reach the phonons' energy, the parabola is fitted where it comes nearest to that, and is rough. In the coupling, a split-off band counts by its Boltzmann factor at 300 K, or is left out if it's over 0.04 eV away and flat in some direction. A polaron's mass is the conductivity mass times the factor that Feynman's whole solution gives for the ellipsoid that best fits its band.", "The remaining notes are on the crystal's structure and ground state.", "The crystal lies 13 meV per atom above another structure of this formula, one from our own calculations in space group Pca2_1."]}, "run_times": {"this_property": ["r²SCAN+rVV10 finite-difference Γ-point phonons with their ground state (6 atoms, 128 k-points): 11 s on 16 vCPUs (AMD EPYC).", "r²SCAN DFPT permittivity and Born charges with their ground state (6 atoms, 128 k-points, further k-points of its own for the field's response): 10 s on 4 vCPUs (Intel Xeon 6975P-C).", "r²SCAN+rVV10 single point with band energies, 3 runs (6 atoms, 128 k-points): from 6 s to 8 s (both of those: bands at 4 k-points) on 4 vCPUs (Intel Xeon), summing to 22 s.", "Together these used 5.1 vCPU-minutes."]}}